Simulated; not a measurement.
{"fragment": "BH", "formula": "BH", "face": "W(110)", "about": "Part of a network of reactions for the thermal atomic layer deposition of W on itself. The slab was cut from the crystal at rev-vdW-DF2's lattice (a = 3.172 Å), and is 6.7 Å thick, with its lowest 50% of atoms held. In rev-vdW-DF2's tests of this slab with Cl, CO and an adatom, a finer k-mesh than the energies' moved an energy of adsorption by up to 0.04 eV (2.1%), a wider cell (where the site was the same) by 0.010 eV (0.5%), and more held layers by 0.02 eV (0.8%), where the percentages are of those energies' mean size.", "method": "Plane-wave PAW DFT. rev-vdW-DF2 made the structures and vibrations, from starts that learned potentials proposed, and r²SCAN+rVV10, optB88-vdW and RPBE are single points on those structures. optB88-vdW is close kin to rev-vdW-DF2, so their agreement shows little, and RPBE has no dispersion, so it binds large fragments too weakly. A star marks what is adsorbed. Each fragment is alone in its cell on a clean face, where a film that grows is crowded and rough. Energies are electronic, with no zero-point energy unless they say so. The slab is W64, with its lowest 32 atoms held, in a cell of 1.14 nm² by 22.5 Å, with a dipole correction. Its k-mesh is 3×3 for structures and 3×3 for energies, which are extrapolated from a Gaussian smearing of 0.2 eV. Each energy had a search for lower electronic states. rev-vdW-DF2's also tested for a magnet, and the other methods have spin only where it found one. Free molecules and solids were relaxed in rev-vdW-DF2 too, in cells and meshes of their own, and each method has one cutoff for them and the slab. Atoms count as bonded within 1.22 times the sum of their covalent radii plus 0.1 Å, and hollows of different stacking aren't told apart. Wavenumbers are with the slab held still, so by the reduced mass the stretch of a bond to one of its atoms is too low, by up to about half where that atom is much the lighter.", "search": "The learned potential PET-MAD relaxed 32 starts, which were made by docking it at random sites. It then tried 16 changes to the lowest. Another learned potential relaxed 48 more starts. DFT relaxed 2 of the proposed structures.", "known_errors": ["Against 9 binding energies of H, O and small molecules on Ru, Rh and Ir, derived from measurements, the mean absolute error was 0.33 eV (29% of the mean size) in rev-vdW-DF2, 0.49 (43%) in r²SCAN+rVV10, 0.33 (29%) in optB88-vdW and 0.29 (25%) in RPBE. In rev-vdW-DF2, all of them were too strong. RPBE's error is mostly that of NH₃ and two alkanes, which it binds too weakly or not at all. In rev-vdW-DF2, 7 differences between them of over 0.2 eV (0.61 on average) were 25% off, and 100% had the right sign. So rev-vdW-DF2 missed our pass mark (0.2 eV and 25%, with differences under 50% off and 85% right in sign). Trends between faces are barely tested. No measured case had a halogen, a precursor or a large ligand, or was on Mo or a compound.", "A random 75 early fragments were searched again, about three times as hard and from another seed. In rev-vdW-DF2 that found a state over 0.1 eV lower (3% of a mean formation energy) in 6 of them, by at most 0.8 eV. The larger ones among them had had about 50 to 65 starts on PET-MAD, where later ones have 112."], "formation_energy_eV": {"reaction": "BH3(g) → BH* + H2(g)", "rev-vdW-DF2": -1.94, "r²SCAN+rVV10": -2.13, "optB88-vdW": -1.8, "RPBE": -1.7, "range": "0.43 eV, 23% of their mean size (0.33 eV without RPBE)", "signs": "agree"}, "in_rev-vdW-DF2": {"bonded": "B to 4 W", "bonds_to_the_slab_Å": {"B1–W(s)": [2.18, 2.18, 2.58, 2.58]}, "own_bonds_Å": {"B1–H2": 1.21}, "bader_charge_e": -0.62, "bader_charges_e": {"B1": -0.08, "H2": -0.54}, "work_function_eV": {"clean": 5.02, "with_it": 5.13}, "d_band_centre_of_the_bonded_atoms_when_clean_eV": 0.0, "largest_move_of_a_slab_atom_Å": 0.08, "wavenumbers_cm-1": "208 358 447 508 527 2482", "poses_and_their_eV_above_it_on_the_structures_mesh": [["B to 4 W", 0.0], ["B to 4 W; H to 1 W", 0.05]], "structure_Å": "B1 0.00 0.00 1.43; H2 -0.01 -0.01 2.64; W(s) 1.78 -1.26 0.06; W(s) 0.96 1.35 0.01; W(s) -0.96 -1.36 0.01; W(s) -1.78 1.26 0.06"}, "run_times": ["a search for a fragment's poses with the learned potential PET-MAD (66 atoms): 59 s on 16 vCPUs (AMD EPYC).", "relaxations with a learned potential, and not DFT (66 atoms): 2 s on one shared H100.", "rev-vdW-DF2 relaxation of a slab, 3 runs (64 to 66 atoms): 78 to 277 s each on 16 vCPUs (AMD EPYC, Intel Xeon).", "rev-vdW-DF2 single point on a slab, with a search for lower electronic states, 3 runs (64 to 66 atoms): 35 to 337 s each on 16 vCPUs (AMD EPYC).", "r²SCAN+rVV10 single point on a slab, with a search for lower electronic states, 2 runs (64 to 66 atoms): 196 to 242 s each on 16 vCPUs (Intel Xeon).", "optB88-vdW single point on a slab, with a search for lower electronic states, 2 runs (64 to 66 atoms): 75 to 76 s each on 16 vCPUs (AMD EPYC, Intel Xeon).", "RPBE single point on a slab, with a search for lower electronic states, 2 runs (64 to 66 atoms): 36 to 139 s each on 16 vCPUs (AMD EPYC, Intel Xeon).", "rev-vdW-DF2 force constants of an adsorbate by finite differences in the DFT code (66 atoms): 424 s on 16 vCPUs (AMD EPYC)."]}